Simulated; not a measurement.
{"formula": "Ag2WO4", "space_group": "Pnnm", "property": "the optical frequencies, with the atoms that move in each", "method": {"name": "lattice dynamics at Γ, starting from the crystal as relaxed in vdW-DF-cx", "program": "VASP 6.6.1", "run_in": "vdW-DF-cx", "as_run": ["VASP calculated the vibrations at Γ from displacements in vdW-DF-cx, for the relaxed crystal."], "in_general": "The harmonic frequencies at the zone centre of the primitive cell are calculated in the ground state's own method and magnetic order, for a metal or an insulator. They leave out the longitudinal shift, anharmonicity and the rest of the zone, so they can't show that a crystal is stable. Against 15 or more crystals' measurements, r²SCAN's and HSE06's highest frequency was typically 2 or 3% off, more if soft. Our DFT code gives the force constants, or VASP the forces on displaced atoms, from which our own scripts take them. The scripts impose the crystal's symmetry and the acoustic sum rule, and find the modes."}, "notes": ["VASP calculated the vibrations at Γ from displacements in vdW-DF-cx, for the relaxed crystal."], "caution": "Some of these results are doubtful; see the notes after them.", "values": {"lowest_optical_vibration_at_Γ_in_cm⁻¹": 18, "highest_vibration_at_Γ_without_the_longitudinal_shift_in_cm⁻¹": 855}, "structure": {"cell": {"a": 5.753, "b": 11.063, "c": 11.749}, "sites": [["Ag", "2a", 0, 0, 0], ["Ag", "2c", 0, 0.5, 0], ["Ag", "4e", 0, 0, 0.3722], ["Ag", "8h", 0.038, 0.2362, 0.1803], ["W", "4f", 0, 0.5, 0.3485], ["W", "4g", 0.4382, 0.7537, 0], ["O", "4g", 0.1591, 0.6731, 0], ["O", "4g", 0.359, 0.0927, 0], ["O", "8h", 0.1022, 0.8099, 0.3809], ["O", "8h", 0.1897, 0.5801, 0.2542], ["O", "8h", 0.2158, 0.3743, 0.3855]], "relaxed_in": "vdW-DF-cx", "starting_structure": "a calculated one from the Materials Project"}, "notes_on_the_results": {"notes": ["Optical vibrations at Γ in cm⁻¹, each with the element that has the largest share of its kinetic energy: 18 (52% Ag), 22 (76% Ag), 26 (58% Ag), 31 (82% Ag), 33 (81% Ag), 34 (92% Ag), 36 (59% Ag), 37 (96% Ag), 37 (67% Ag), 37 (82% Ag), 40 (41% W), 41 (97% Ag), 44 (90% Ag), 46 (94% Ag), 47 (84% Ag), 48 (91% Ag), 48 (46% Ag), 49 (99% Ag), 49 (82% Ag), 50 (82% Ag), 51 (98% Ag), 52 (79% Ag), 53 (96% Ag), 54 (40% Ag), 55 (95% Ag), 56 (40% O), 59 (45% Ag), 62 (80% Ag), 62 (64% Ag), 64 (76% Ag), 67 (66% Ag), 67 (80% Ag), 69 (97% Ag), 71 (97% Ag), 74 (48% W), 75 (90% Ag), 77 (91% Ag), 78 (94% Ag), 79 (55% Ag), 80 (81% Ag), 81 (71% Ag), 81 (60% Ag), 83 (57% W), 88 (98% Ag), 88 (52% Ag), 92 (44% Ag), 95 (73% Ag), 98 (95% Ag), 105 (96% Ag), 107 (47% O), 107 (53% Ag), 110 (74% W), 115 (59% W), 119 (66% Ag), 120 (70% W), 121 (35% O), 121 (70% Ag), 122 (70% Ag), 123 (63% Ag), 125 (43% W), 125 (57% W), 137 (57% Ag), 141 (66% Ag), 145 (73% O), 154 (88% O), 158 (85% O), 160 (58% Ag), 163 (54% Ag), 170 (84% O), 176 (76% W), 177 (41% O), 178 (76% W), 178 (48% O), 182 (65% O), 185 (67% O), 185 (90% O), 191 (59% W), 196 (53% W), 198 (51% O), 198 (48% W), 203 (72% O), 213 (91% O), 214 (74% O), 216 (87% O), 216 (98% O), 222 (96% O), 242 (89% O), 243 (78% O), 248 (97% O), 250 (90% O), 254 (70% O), 263 (89% O), 264 (80% O), 280 (96% O), 281 (95% O), 288 (99% O), 290 (97% O), 292 (92% O), 293 (82% O), 295 (98% O), 298 (84% O), 317 (92% O), 318 (95% O), 319 (94% O), 321 (93% O), 326 (93% O), 330 (85% O), 330 (83% O), 340 (99% O), 343 (96% O), 343 (97% O), 351 (99% O), 352 (97% O), 353 (94% O), 355 (93% O), 380 (89% O), 381 (96% O), 385 (97% O), 387 (89% O), 387 (96% O), 389 (98% O), 394 (97% O), 403 (96% O), 414 (90% O), 417 (90% O), 438 (94% O), 443 (94% O), 478 (99% O), 479 (99% O), 485 (100% O), 487 (100% O), 488 (99% O), 490 (100% O), 550 (95% O), 559 (95% O), 571 (96% O), 576 (94% O), 582 (93% O), 589 (97% O), 621 (96% O), 629 (95% O), 648 (96% O), 650 (94% O), 654 (95% O), 666 (93% O), 691 (92% O), 693 (91% O), 696 (92% O), 697 (93% O), 697 (92% O), 700 (90% O), 707 (94% O), 719 (90% O), 767 (91% O), 771 (90% O), 785 (91% O), 790 (90% O), 799 (98% O), 799 (99% O), 803 (97% O), 805 (98% O), 837 (97% O), 840 (97% O), 849 (96% O), 855 (96% O). In a polar crystal these are the transverse frequencies.", "The lowest frequency is too near zero to tell whether the crystal would distort, since for such a vibration a real one under 20 cm⁻¹ can't be told from an imaginary one.", "Each element's frequency in cm⁻¹, if one of its atoms moved in every primitive cell, all in step, with the other atoms held, as a root mean square over sites and directions: Ag 98, W 245 and O 474. The root mean square of all the frequencies at Γ, with the three acoustic ones as zero, is 374 cm⁻¹."], "on_the_method": {"caveats": ["The lowest frequency is too near zero to tell whether the crystal would distort, since for such a vibration a real one under 20 cm⁻¹ can't be told from an imaginary one."]}}, "run_times": {"this_calculation": ["VASP, vdW-DF-cx forces in one displaced cell for Γ phonons, 90 runs (56 atoms, 24 k-points): 38 to 93 min each on 16 vCPUs, summing to 94 h."]}}